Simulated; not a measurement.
{"formula": "C4H8B8N2", "space_group": "C2/c", "property": "electric field gradients and quadrupole couplings", "method": {"name": "r²SCAN+rVV10", "program": "dft", "known_error": "In our tests on 74 crystals, 83 quadrupole couplings of various elements lay typically 10% from the measured ones, and within 25% four times in five, though small ones can be far off."}, "notes": ["The gradients are for atoms at rest. Vzz is the tensor's principal value of largest size. A coupling is the size of eQVzz/h, for the isotope's tabulated quadrupole moment Q (Stone, IAEA, INDC(NDS)-0833, 2021). A site's number counts its element's sites in the structure's order.", "Our tests had no ²H, and no ¹⁴N in a molecule. Where water or a CH₃, NH₃ or NH₄ group turns, a measured coupling is an average, and can be far smaller.", "The remaining notes are on the crystal's structure and ground state.", "In a crystal of molecules, the gap in r²SCAN+rVV10 was typically 35 to 45% narrower than by G₀W₀ in our tests."], "structure": {"cell": {"a": 16.077, "b": 6.252, "c": 11.317, "beta": 129.49}, "sites": [["C", "8f", 0.0898, 0.2259, 0.2206], ["C", "8f", 0.1661, 0.2349, 0.1962], ["H", "8f", 0.0119, 0.1267, 0.6249], ["H", "8f", 0.0673, 0.3694, 0.5217], ["H", "8f", 0.1216, 0.4223, 0.8314], ["H", "8f", 0.1985, 0.0749, 0.4761], ["B", "8f", 0.0096, 0.0311, 0.1799], ["B", "8f", 0.0335, 0.3052, 0.4005], ["B", "8f", 0.0701, 0.4199, 0.2939], ["B", "8f", 0.113, 0.1437, 0.374], ["N", "8f", 0.2279, 0.2516, 0.1763]], "relaxed_in": "r²SCAN+rVV10", "starting_structure": "a measured one from the Crystallography Open Database"}, "values": {"sites": {"C1": {"Vzz_1e21_V_per_m2": 1.08, "asymmetry": 0.01}, "C2": {"Vzz_1e21_V_per_m2": -2.96, "asymmetry": 0.03}, "H1": {"Vzz_1e21_V_per_m2": 2.07, "asymmetry": 0.02, "isotope": "2H", "quadrupole_coupling_size_MHz": 0.143, "highest_NQR_line_MHz": 0.108}, "H2": {"Vzz_1e21_V_per_m2": 2.06, "asymmetry": 0.02, "isotope": "2H", "quadrupole_coupling_size_MHz": 0.142, "highest_NQR_line_MHz": 0.107}, "H3": {"Vzz_1e21_V_per_m2": 2.0, "asymmetry": 0.03, "isotope": "2H", "quadrupole_coupling_size_MHz": 0.138, "highest_NQR_line_MHz": 0.104}, "H4": {"Vzz_1e21_V_per_m2": 2.06, "asymmetry": 0.02, "isotope": "2H", "quadrupole_coupling_size_MHz": 0.142, "highest_NQR_line_MHz": 0.108}, "B1": {"Vzz_1e21_V_per_m2": -1.69, "asymmetry": 0.71, "Vzz_axis": "towards a neighbouring H", "isotope": "11B", "quadrupole_coupling_size_MHz": 1.66, "highest_NQR_line_MHz": 0.895}, "B2": {"Vzz_1e21_V_per_m2": -1.71, "asymmetry": 0.74, "Vzz_axis": "towards a neighbouring H", "isotope": "11B", "quadrupole_coupling_size_MHz": 1.68, "highest_NQR_line_MHz": 0.913}, "B3": {"Vzz_1e21_V_per_m2": -1.82, "asymmetry": 0.74, "Vzz_axis": "towards a neighbouring H", "isotope": "11B", "quadrupole_coupling_size_MHz": 1.79, "highest_NQR_line_MHz": 0.972}, "B4": {"Vzz_1e21_V_per_m2": -1.77, "asymmetry": 0.73, "Vzz_axis": "towards a neighbouring H", "isotope": "11B", "quadrupole_coupling_size_MHz": 1.74, "highest_NQR_line_MHz": 0.941}, "N": {"Vzz_1e21_V_per_m2": -8.41, "asymmetry": 0.03, "isotope": "14N", "quadrupole_coupling_size_MHz": 4.16, "highest_NQR_line_MHz": 3.15}}}, "ground_state": {"method": "r²SCAN+rVV10", "program": "dft", "energy_above_hull_meV_per_atom": 450, "magnetic_order": "none"}, "notes_on_the_results": {"notes": ["By Löwdin's projections, B2's p orbital along the axis of Vzz holds 0.99 electrons, and the two across it 0.65 each on average; B3's p orbital along the axis of Vzz holds 0.99 electrons, and the two across it 0.64 each on average; B4's p orbital along the axis of Vzz holds 0.99 electrons, and the two across it 0.64 each on average. These counts move charge from anions to cations, so they compare only between sites with like neighbours, and to about 0.03 electron. In our tests such counts followed large changes of a gradient, but not always those of about 10%.", "The remaining notes are on the crystal's structure and ground state.", "Its volume ends 7% smaller than in the measured structure from which it began. The calculation leaves out thermal and zero-point expansion."]}, "run_times": {"this_property": ["r²SCAN+rVV10 single point with electric field gradients (44 atoms, 96 k-points): 19 s on 16 vCPUs (Intel Xeon).", "r²SCAN+rVV10 single point (44 atoms, 96 k-points): 30 s on 16 vCPUs (Intel Xeon).", "Together these used 13 vCPU-minutes."]}}